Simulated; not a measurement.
{"formula": "LiAg2GaF6", "space_group": "P2_1/c", "property": "orbital make-up of the electronic states", "method": {"name": "r²SCAN, with Löwdin's projections of the states", "program": "our DFT code", "known_error": "In our tests on 61 crystals, our DFT code and VASP agreed within 0.05 eV on a centre and 1 point on a share nine times in ten, but another choice of orbitals often changes a share by 10 to 60% of itself, and typically moves a centre by 0.1 eV, or by 0.3 for an early metal's d and 0.7 for a metal's p."}, "notes": ["Our DFT code projects the states on free atoms' orbitals, made orthogonal by Löwdin's method, and our own script averages over energy, so counts and shares are approximate.", "A shell's centre is the mean energy of the middle 80% of its filled states, over all its element's atoms, and its marks are the means around their 10% and 90% points. Its count includes its share of the bonds, so a formally empty shell has one too.", "What a shell has below the lowest energy that is counted, as in the 2s bands of N, O and F, is left out, so its count can be short.", "Energies are from the valence-band top, and states are counted down to −12 eV, or −17 for Ga 4s. A shell may have gaps between its marks, so its centre is a mean and needn't be a level. Weight in a distant band can pull a mark far out, and the centre too.", "The shares of the highest filled and the lowest empty state are means over any states that are degenerate with them. Those within 0.3 eV can differ, since a flatter band nearby can outweigh that state.", "The remaining notes are on the crystal's structure and ground state.", "r²SCAN puts Cu's and Ag's filled d levels too high, so such a compound's gap is typically 1 to 2 eV too narrow, and can close."], "caution": "Some of these results are doubtful; see the notes after them.", "structure": {"cell": {"a": 5.506, "b": 5.489, "c": 9.464, "beta": 125.64}, "sites": [["Li", "2a", 0, 0, 0], ["Ag", "4e", 0.2467, 0.0102, 0.7495], ["Ga", "2d", 0.5, 0, 0.5], ["F", "4e", 0.2133, 0.2292, 0.467], ["F", "4e", 0.2398, 0.7442, 0.4665], ["F", "4e", 0.3221, 0.0044, 0.258]], "relaxed_in": "r²SCAN", "starting_structure": "a calculated one from the Alexandria database"}, "values": {"filled_shells": {"Ag 4d": {"electrons_per_atom": 10.0, "centre_eV": -0.39, "lower_mark_eV": -1.9, "upper_mark_eV": -0.1}, "Ga 4s": {"electrons_per_atom": 0.4, "centre_eV": -6.89, "lower_mark_eV": -7.1, "upper_mark_eV": -6.6}, "Ga 4p": {"electrons_per_atom": 0.6, "centre_eV": -5.01, "lower_mark_eV": -5.4, "upper_mark_eV": -3.6}, "F 2p": {"electrons_per_atom": 5.6, "centre_eV": -3.64, "lower_mark_eV": -5.4, "upper_mark_eV": -2.2}}, "shares_within_0.3_eV_of_the_valence_band_top_percent": {"Ag 4d": 85, "F 2p": 14}, "shares_within_0.3_eV_of_the_conduction_band_bottom_percent": {"Ga 4s": 5, "F 2p": 4, "the rest": 91}, "shares_of_the_highest_filled_state_percent": {"Ag 4d": 83, "F 2p": 17}, "shares_of_the_lowest_empty_state_percent": {"Ga 4s": 5, "F 2p": 2, "the rest": 93}}, "ground_state": {"method": "r²SCAN", "program": "our DFT code", "energy_above_hull_meV_per_atom": 0, "magnetic_order": "none"}, "notes_on_the_results": {"notes": ["The rest of the states lies in shells that aren't named, such as most elements' outer s, or in no orbital, as between the atoms. At the conduction-band bottom it is so large that the named shells are a poor description. Most metals' empty p shells aren't projected on, so their neighbours' counts and shares take in part of that weight."]}, "run_times": {"this_property": ["Our DFT code, r²SCAN single point with density of states (20 atoms, 100 k-points, 800-point k-mesh for the density of states): 78 s on 16 vCPUs (Intel Xeon)."]}}